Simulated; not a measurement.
{"formula": "KI", "space_group": "Fm-3m", "property": "sound speeds, the Debye temperature, and rough estimates of the thermal conductivity", "method": {"name": "Christoffel's equation for sound, starting from the crystal as relaxed in LDA", "program": "dft", "run_in": "LDA", "by_quantity": ["Debye temperature, longitudinal speed of sound, transverse speed of sound: LDA, from the elastic constants"], "in_general": "The elastic constants, from strained cells in the ground state's own method, give the speeds and the Debye temperature. Cahill's model gives the conductivity of a glass, and Slack's formula a rough one for the crystal, with no scattering calculated and the anharmonicity guessed from Poisson's ratio. In our test on 51 measured crystals, with r²SCAN's elastic constants, Slack's was typically off by a factor of 2.6, either way. The ground state's own program gives the stresses. Our own scripts fit the elastic constants to them, and apply the published formulas."}, "structure": {"cell": {"a": 6.818}, "sites": [["K", "4a", 0, 0, 0], ["I", "4b", 0.5, 0.5, 0.5]], "relaxed_in": "LDA", "starting_structure": "a measured one from the Crystallography Open Database"}, "values": {"longitudinal_sound_speed_of_a_polycrystal_in_km/s": 2.73, "shear_sound_speed_of_a_polycrystal_in_km/s": 1.45, "Debye_mean_of_the_sound_speeds_in_km/s": 1.51, "highest_sound_speed_in_any_direction_in_km/s": 3.41, "lowest_sound_speed_in_any_direction_in_km/s": 1.01, "acoustic_impedance_of_a_polycrystal_in_MRayl": 9.5, "Debye_temperature_from_the_elastic_constants_in_K": 132, "least_lattice_thermal_conductivity_at_300_K_by_Cahill's_model_in_W/(m_K)": 0.27, "lattice_thermal_conductivity_at_300_K_by_Slack's_formula_in_W/(m_K)": 1.3}, "notes_on_the_results": {"notes": ["Sound, from the elastic constants by the DFT code's LDA: in a polycrystal 2.73 km/s lengthwise and 1.45 in shear, from a bulk modulus of 16.0 GPa, a shear modulus of 7.4 GPa and a density of 3.48 g/cm³. Its acoustic impedance is 9.5 MRayl.", "The three waves' speeds in km/s are 3.41, 1.01 and 1.01 along a. Over all directions they range from 1.01 to 3.41.", "Debye temperature: 132 K, from a mean speed of 1.51 km/s, which is over the single crystal's directions and weights the slowest waves most.", "Cahill's model gives 0.27 W/(m K) at 300 K for the conductivity that its lattice would have as a glass, which is roughly the least that it could have.", "Slack's formula gives 1.3 W/(m K) at 300 K, for 2 atoms in the primitive cell and a Grüneisen parameter of 1.78, which is only guessed from Poisson's ratio, 0.30. No scattering of phonons was calculated."]}, "run_times": {"this_calculation": ["LDA relaxation in a fixed cell for the elastic constants, 2 runs (2 atoms, 6×6×6 k-mesh, 1 step): 1 to 2 s each on 4 vCPUs (Intel Xeon)."]}}